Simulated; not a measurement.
{"formula": "Cu2InGaTe2Se2", "space_group": "C2", "property": "point defect", "of": {"defect": "Si on Ga's site"}, "method": {"name": "HSE06 supercell at one k-point, with the atoms held where r²SCAN+rVV10 left them after a search in PBEsol, and corrected for its size", "program": "VASP 6.6.1, with our DFT code for the band gap and the permittivities, and pydefect 0.10.1 for the correction", "known_error": "Twenty donors' levels were 0.13 eV from measured ones on average, but the eight deeper than 0.1 eV were 0.3 off and the worst 1.2."}, "notes": ["Charges from +1 to −1 were calculated, in a supercell of 48 atoms whose images lie 11.0 Å apart. There, at one mean-value k-point, away from Γ, VASP relaxed eleven defect structures with PBEsol, and then, with r²SCAN+rVV10, the best at each charge that the defect held. A relaxation stops, often at its first step in the second functional, once it is predicted to gain under 4 meV more in the first or 8 meV in the second, and that gain is counted. One that runs out of steps may have up to 50 meV left. The size correction (after Kumagai and Oba) uses a static permittivity of 12.0 to 12.6 by axis, from our DFT code's perturbation theory with r²SCAN. That functional gives this crystal a direct gap of only 0.38 eV, so the permittivity is a rough one, from a coarse k-mesh that avoids the points of high symmetry.", "Only the nearest neighbours are listed, so longer bonds may be left out.", "A shallow level's depth isn't the hybrid's own, since the model takes its mass and permittivity from the study in r²SCAN.", "The remaining notes are on the crystal's structure and ground state.", "r²SCAN+rVV10 puts Cu's and Ag's filled d levels too high, so such a compound's gap is typically 0.6 to 1.1 eV too narrow, and can close.", "With spin–orbit coupling a gap in r²SCAN+rVV10 is usually too narrow, so it needn't be nearer the real one than the gap without."], "structure": {"cell": {"a": 8.336, "b": 11.744, "c": 5.893, "beta": 134.89}, "sites": [["Cu", "2a", 0, 0, 0], ["Cu", "2b", 0, 0.2748, 0.5], ["In", "2a", 0, 0.5055, 0], ["Ga", "2b", 0, 0.769, 0.5], ["Te", "4c", 0.2236, 0.1433, 0.9858], ["Se", "4c", 0.2354, 0.8826, 0.4725]], "relaxed_in": "r²SCAN+rVV10", "starting_structure": "a calculated one from the Materials Project"}, "values": {"host_band_gap_eV": 0.97, "stable_charges": [1, 0], "transition_levels": [{"charges": "+1/0", "above_valence_band_eV": 0.97, "below_conduction_band_eV": 0.0, "kind": "shallow donor"}]}, "ground_state": {"method": "r²SCAN+rVV10", "program": "our DFT code", "energy_above_hull_meV_per_atom": 34, "magnetic_order": "none"}, "notes_on_the_results": {"notes": ["VASP then ran HSE06 on three of the defect's structures and on the perfect cell, with the atoms held. Those are the states that were stable in r²SCAN or might become so, and the hybrid hasn't tested any other charge. The valence-band top is the perfect cell's highest level, moved by r²SCAN's step from its k-point to the true top, and the gap of 1.0 eV is HSE06's by our DFT code. These values leave out spin–orbit coupling, which narrows the ground state's gap by 0.11 eV.", "As the Fermi level rises through the gap, the defect's charge goes from +1 to 0. (+1/0) is shallow: no deeper state of its electron was found, and a hydrogen-like model with a calculated band mass of 0.093 free-electron masses binds it by under 0.01 eV. No negative state was found to be stable in the gap (though the crossing (+1/−1) lies only 0.25 eV inside the conduction band).", "Counting from the valence-band top, the study from r²SCAN+rVV10's energies, in the same gap, has (+1/0) shallow, under 0.01 eV from the conduction-band bottom by a hydrogen-like model.", "At a charge of +1, it has 2 Se at 2.36 Å and 2 Te at 2.54 Å, where Ga had 2 Se at 2.47 Å and 2 Te at 2.61 Å."]}, "run_times": {"this_property": ["Our DFT code, r²SCAN single point, 2 runs (8 atoms): 21 s (48 k-points) and 23 s (200 k-points) on 4 vCPUs.", "Our DFT code, r²SCAN single point with band energies (8 atoms, 128 k-points, bands at 180 k-points): 18 s on 16 vCPUs (AMD EPYC).", "Our DFT code, r²SCAN single point with band energies, 2 runs (8 atoms): 15 s (128 k-points, bands at 5 k-points) and 19 s (112 k-points, bands at 4 k-points) on 4 vCPUs.", "Our DFT code, HSE06 single point with band energies (8 atoms, 75 k-points, bands at 2 k-points): 2.3 min on 16 vCPUs (AMD EPYC).", "Our DFT code, HSE06 single point (8 atoms, 75 k-points): 77 s on 16 vCPUs (AMD EPYC).", "Our DFT code, r²SCAN DFPT permittivity and Born charges with their ground state (8 atoms, 45 k-points): 8.3 min on 4 vCPUs (Intel Xeon 6975P-C).", "Our DFT code, r²SCAN DFPT Γ-point phonons with their ground state (8 atoms, 45 k-points): 45 min on 4 vCPUs (Intel Xeon 6975P-C).", "pydefect, finite-size charge corrections, 12 runs: 2 to 3 s each on 4 vCPUs (AMD EPYC), summing to 32 s.", "Its runs, timed or not, include those on the perfect crystal, and the semilocal search for the defect's structures."]}}